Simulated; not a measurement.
{"formula": "ScTiAl2", "space_group": "P4/mmm", "property": "a calculation that gave no result", "of": {"calculation": "magnetocrystalline anisotropy", "settings": {"functional": "r2SCAN", "self-consistent": false}}, "method": {"name": "magnetocrystalline anisotropy, for the crystal as relaxed in r²SCAN", "program": "dft"}, "notes": ["The remaining notes are on the crystal's structure and ground state.", "r²SCAN can give a metal moments that are too large, or that the real one lacks, and can choose the wrong order."], "structure": {"cell": {"a": 4.097, "c": 4.254}, "sites": [["Sc", "1a", 0, 0, 0], ["Ti", "1c", 0.5, 0.5, 0], ["Al", "2e", 0, 0.5, 0.5]], "relaxed_in": "r²SCAN", "starting_structure": "a calculated one from the Alexandria database"}, "ground_state": {"method": "r²SCAN", "program": "dft", "energy_above_hull_meV_per_atom": 24, "magnetic_order": "antiferromagnetic"}, "notes_on_the_results": {"notes": ["The anisotropy is not settled, since the spins' response to spin–orbit coupling could not be solved."]}, "run_times": {"this_calculation": ["r²SCAN single point with force-theorem magnetic anisotropy, stopped by an error (8 atoms, 405 k-points, spin-polarised): 12 s on 16 vCPUs (Intel Xeon)."]}}